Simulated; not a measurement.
{"step": "Ir(CH2CHCHCH2)* + O* → Ir* + CH2CHCH(CH2)O*", "face": "Ir(100)", "about": "Part of a network of reactions for the thermal atomic layer deposition of Ir on itself. The slab was cut from the crystal at rev-vdW-DF2's lattice (a = 3.859 Å), and is 7.7 Å thick, with its lowest 60% of atoms held. In rev-vdW-DF2 its surface energy is 22% above that of the lowest face that was tried, (111). In rev-vdW-DF2's tests of this slab with Cl, CO and an adatom, a finer k-mesh than the energies' moved an energy of adsorption by up to 0.009 eV (0.5%), a wider cell (where the site was the same) by 0.02 eV (0.9%), and more held layers by 0.06 eV (3.3%), where the percentages are of those energies' mean size. This face is as it was cut. A real clean Ir(100) takes on a denser, nearly hexagonal top layer, which many adsorbates undo, and which wasn't calculated.", "method": "Plane-wave PAW DFT in our DFT code. rev-vdW-DF2 made the structures and vibrations, from starts that learned potentials proposed, and r²SCAN+rVV10, optB88-vdW and RPBE are single points on those structures. optB88-vdW is close kin to rev-vdW-DF2, so their agreement shows little, and RPBE has no dispersion, so it binds large fragments too weakly. A star marks what is adsorbed. Each fragment is alone in its cell on a clean face, where a film that grows is crowded and rough. Energies are electronic, with no zero-point energy unless they say so. The slab is Ir80, with its lowest 48 atoms held, in a cell of 1.19 nm² by 25 Å, with a dipole correction. Its k-mesh is 2×2 shifted for structures and 3×3 shifted for energies, which are extrapolated from a Gaussian smearing of 0.2 eV. Each energy had a search for lower electronic states. rev-vdW-DF2's also tested for a magnet, and the other methods have spin only where it found one. Wavenumbers are with the slab held still, so by the reduced mass the stretch of a bond to one of its atoms is too low, by up to about half where that atom is much the lighter. Reactants and products are each at their lowest found, and apart, from runs that aren't among those timed here. Atoms count as bonded within 1.22 times the sum of their covalent radii plus 0.1 Å, and hollows of different stacking aren't told apart.", "search": "The learned potential PET-MAD began 32 scans, and refined the lowest. Another learned potential climbed from 32 copies of the lowest tops. DFT tried 1 of the lowest paths, and a lower one may exist. Moves between sites and conformers are taken to be faster than the step. One calculator jumped between all these structures, which is the likely cause of any warning on its trajectory's energy.", "known_errors": ["Against 15 barriers of small molecules on Ru, Rh, Ir and NiAl, derived from measurements (three are those of functionals that match molecular beams, one of them RPBE), the mean absolute error was 0.41 eV (46% of the mean size) in rev-vdW-DF2, 0.50 (55%) in r²SCAN+rVV10, 0.35 (39%) in optB88-vdW and 0.16 (18%) in RPBE. On average rev-vdW-DF2 put the 7 from the gas 0.56 eV (77%) too low, the 5 splittings on the surface 0.29 eV (31%) too low and the 3 recombinations 0.28 eV (22%) too high. In rev-vdW-DF2, 29 differences between them of over 0.2 eV (0.87 on average) were 58% off, and 86% had the right sign. So rev-vdW-DF2 missed our pass mark (0.2 eV and 25%, with differences under 50% off and 85% right in sign). RPBE met it. Trends between faces are barely tested. No measured case had a halogen, a precursor or a large ligand, or was on Mo or a silicide.", "In all 26 whole reactions that were checked against tabulated enthalpies (of metal halides, carbonyls and RuO₄), all four methods put the way from the gaseous precursor to the film too far uphill, by a mean 1.6 to 1.9 eV a molecule (47% to 57% of the mean size). Their spread doesn't show this error, and how it's shared among the steps is unknown.", "A random 162 steps were searched again on PET-MAD alone, about three times as hard and from another seed. In rev-vdW-DF2 its top was over 0.1 eV lower (about 14% of a typical barrier) in 24, and that much higher in 11. Only 10 of the lower ones were converged saddles that lead to the products, and those were at most 0.5 eV lower.", "As a test of the program alone, VASP made r²SCAN+rVV10 single points on the same structures for 1099 steps of smaller fragments without spin. Its barriers differed from our DFT code's by a mean 0.004 eV (0.6% of their mean size), and by at most 0.03."], "outcome": "The top is a saddle that was converged on DFT's forces, with a negative curvature along its mode. DFT relaxations from its two sides gave the structures before and after it. Those could stop at 0.05 eV/Å, so either may be a shelf and no true minimum. It's the highest point of a path of several stages, not all of which DFT followed.", "top_above_the_reactants_eV": {"rev-vdW-DF2": 1.75, "r²SCAN+rVV10": 1.79, "optB88-vdW": 1.74, "RPBE": 1.93, "range": "0.19 eV, 11% of their mean size (0.05 eV without RPBE)"}, "reaction_energy_eV": {"rev-vdW-DF2": 0.55, "r²SCAN+rVV10": 0.57, "optB88-vdW": 0.53, "RPBE": 0.77, "range": "0.24 eV, 40% of their mean size (0.04 eV without RPBE)", "signs": "agree"}, "rates": {"about": "By transition-state theory, at kT/h over the highest in free energy of the top and the two sides, with no tunnelling, diffusion or count of equivalent paths. Where two fragments meet, a constant is per site, and is to be multiplied by both coverages. The adsorbate's atoms vibrate harmonically on a rigid slab, with imaginary modes and those under 50 cm⁻¹ raised to that, which understates the entropy of what is loosely bound.", "°C": [200, 300, 400], "forward": {"rev-vdW-DF2_zero_point_change_to_the_top_eV": 0.01, "rev-vdW-DF2_prefactor_over_the_top_at_300_°C_per_s": "1.6e+12", "log10_rate_constant_per_s": {"rev-vdW-DF2": [-6.4, -3.2, -0.9], "r²SCAN+rVV10": [-6.9, -3.6, -1.2], "optB88-vdW": [-6.3, -3.1, -0.9], "RPBE": [-8.4, -4.8, -2.3], "range": [2.1, 1.7, 1.4], "range_without_RPBE": [0.6, 0.5, 0.3]}}, "backward": {"rev-vdW-DF2_zero_point_change_to_the_top_eV": -0.07, "rev-vdW-DF2_prefactor_over_the_top_at_300_°C_per_s": "6.5e+12", "log10_rate_constant_per_s": {"rev-vdW-DF2": [0.8, 2.9, 4.4], "r²SCAN+rVV10": [0.5, 2.6, 4.2], "optB88-vdW": [0.6, 2.8, 4.3], "RPBE": [1.1, 3.2, 4.6], "range": [0.6, 0.6, 0.4], "range_without_RPBE": [0.3, 0.3, 0.2]}}}, "in_rev-vdW-DF2": {"apart": {"Ir(CH2CHCHCH2)*": "Ir to 4 Ir; C to 1 Ir (×2)", "O*": "O to 2 Ir", "Ir*": "Ir to 4 Ir", "CH2CHCH(CH2)O*": "C to 1 Ir (×3); O to 2 Ir"}, "along_the_path": {"before": {"eV_against_the_top_on_the_structures_mesh": -0.66, "parting_Ir1–C2_Å": 2.09, "forming_C7–O12_Å": 1.46, "bonded": "Ir to 4 Ir; C to 1 Ir (×2); O to 2 Ir"}, "top": {"eV_against_the_top_on_the_structures_mesh": 0.0, "parting_Ir1–C2_Å": 2.6, "forming_C7–O12_Å": 1.41, "bonded": "Ir to 4 Ir; C to 1 Ir (×3); O to 1 Ir"}, "after": {"eV_against_the_top_on_the_structures_mesh": -0.8, "parting_Ir1–C2_Å": 3.98, "forming_C7–O12_Å": 1.42, "bonded": "Ir to 4 Ir; C to 1 Ir (×3); O to 1 Ir"}}, "at_the_top": {"bonds_to_the_slab_Å": {"Ir1–Ir(s)": [2.46, 2.53, 2.55, 2.61], "C2–Ir(s)": [2.16], "C5–Ir(s)": [2.16], "C9–Ir(s)": [2.13], "O12–Ir(s)": [1.99]}, "own_bonds_Å": {"C2–C5": 1.42, "C5–C7": 1.52, "C7–C9": 1.52, "C7–O12": 1.41}, "bader_charge_e": -0.59, "bader_charges_e": {"Ir1": -0.05, "C2": -0.13, "C5": -0.07, "C7": 0.54, "C9": -0.14, "O12": -0.93}, "work_function_eV": {"clean": 5.81, "with_it": 4.95}, "d_band_centre_of_the_bonded_atoms_when_clean_eV": -2.02, "largest_move_of_a_slab_atom_Å": 0.46, "wavenumbers_cm-1": "52i 86 91 118 148 163 206 352 385 423 435 462 539 651 729 760 774 884 906 959 974 1028 1073 1109 1201 1217 1249 1332 1375 1428 2595 2816 2906 2986 3007 3016", "structure_Å": "Ir1 0.00 0.00 1.67; C2 -1.15 2.22 2.41; H3 -0.88 3.28 2.47; H4 -0.40 1.60 2.99; C5 -2.50 1.77 2.40; H6 -2.68 0.76 2.80; C7 -3.75 2.62 2.57; H8 -3.87 2.81 3.66; C9 -4.90 1.77 2.05; H10 -5.86 2.29 2.17; H11 -4.94 0.80 2.57; O12 -3.69 3.91 1.98; Ir(s) -1.51 -1.30 0.07; Ir(s) -1.65 1.58 0.42; Ir(s) 1.28 -1.34 0.06; Ir(s) 1.25 1.46 0.03; Ir(s) -4.33 1.41 0.03; Ir(s) -4.23 4.18 0.09"}}, "run_times": ["a search for a fragment's poses with the learned potential PET-MAD (91 atoms): 648 s on 16 vCPUs (Intel Xeon).", "a search for a step's saddles with the learned potential PET-MAD (92 atoms): 2,716 s on 16 vCPUs (AMD EPYC).", "rev-vdW-DF2 search for a saddle and its ends in our DFT code, with the learned potential PET-MAD choosing the steps (92 atoms): 1,560 s on 16 vCPUs (Intel Xeon).", "rev-vdW-DF2 relaxation of a slab in our DFT code (80 atoms): 58 s on 16 vCPUs (Intel Xeon).", "rev-vdW-DF2 single point on a slab in our DFT code, with a search for lower electronic states, 3 runs (80 to 92 atoms): 29 to 893 s each on 16 vCPUs (AMD EPYC, Intel Xeon).", "r²SCAN+rVV10 single point on a slab in our DFT code, with a search for lower electronic states, 2 runs (80 to 92 atoms): 193 to 337 s each on 16 vCPUs (AMD EPYC, Intel Xeon).", "optB88-vdW single point on a slab in our DFT code, with a search for lower electronic states, 2 runs (80 to 92 atoms): 49 to 76 s each on 16 vCPUs (AMD EPYC).", "RPBE single point on a slab in our DFT code, with a search for lower electronic states, 2 runs (80 to 92 atoms): 56 to 171 s each on 16 vCPUs (AMD EPYC, Intel Xeon).", "searches for saddles and their ends with a learned potential, and not DFT (92 atoms): 16 s on one shared H100.", "rev-vdW-DF2 force constants of an adsorbate by finite differences in our DFT code, 2 runs (92 atoms): 811 to 1,078 s each on 16 vCPUs (AMD EPYC)."]}